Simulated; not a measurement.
{"formula": "Pd4Cu3Ga2", "space_group": "P-3m1", "property": "Bader charges", "method": {"name": "r²SCAN, with Bader's analysis of the density", "program": "our DFT code", "known_error": "In our tests on over 100 crystals, our DFT code's and VASP's mean charges of an element differed by 0.01 e in the median, and by about 0.3 e at most, in perchlorates, where our DFT code's match a calculation with all the electrons."}, "notes": ["Sites are numbered by element in the order of the structure's list, and are given only where an element's atoms differ by 0.05 e or more.", "A Bader charge is not an oxidation state: in a salt it's usually smaller, and in an alloy it also counts how the atoms share the space.", "Our own script averages the atoms' charges, and gives any maximum of the density on a bond between two like atoms of a non-metal or metalloid to those atoms.", "Electrons between the atoms, as in an electride, count as an atom's unless the density has a maximum there."], "structure": {"cell": {"a": 4.207, "c": 7.92}, "sites": [["Pd", "2c", 0, 0, 0.3246], ["Pd", "2d", "1/3", "2/3", 0.1112], ["Cu", "1a", 0, 0, 0], ["Cu", "2d", "1/3", "2/3", 0.4631], ["Ga", "2d", "1/3", "2/3", 0.7774]], "relaxed_in": "r²SCAN", "starting_structure": "a calculated one from the Alexandria database"}, "values": {"mean_charges_e": {"Pd": -0.42, "Cu": 0.15, "Ga": 0.61}, "charges_of_unlike_sites_e": {"Cu1": 0.23, "Cu2": 0.11}, "mean_basin_volumes_Å3": {"Pd": 16.0, "Cu": 11.4, "Ga": 11.5}}, "ground_state": {"method": "r²SCAN", "program": "our DFT code", "energy_above_hull_meV_per_atom": 25, "magnetic_order": "none"}, "run_times": {"this_property": ["Our DFT code, r²SCAN single point with Bader charges (9 atoms, 972 k-points): 37 s on 4 vCPUs (AMD EPYC)."]}}